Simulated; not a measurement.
{"film": "amorphous InGaZnO₄ (cooled at 270 K/ps)", "defect": "one added H", "method": "Plane-wave PAW DFT in VASP 6.6.1, with the potentials In_d, Ga_d_GW, Zn, O and H, at 450 eV, in a periodic amorphous cell of about 72 metal atoms, made self-consistent at the one k-point (¼, ¼, ¼). Each run begins with a rough one in PBEsol, which in a charged cell gives a BRMIX warning, as it starts from neutral atoms. Every run is a single point at a structure that r²SCAN relaxed in our DFT code, in a cell that a learned potential had quenched. A defect's structure is a minimum from a search about one site. It needn't be the lowest there, nor its charge the stable one. The cell has one defect for about 100 O, and a uniform background cancels any charge. Its O are matched to the perfect film's by the least movement, which also names any vacant site, and a distance from the defect is from the nearest of that site and its H. r²SCAN and LAK are meta-GGAs, and HSE06 is a screened hybrid. A quadrupole coupling, as NMR sees it, is C_Q = eQV_zz/h, where V_zz is the largest principal value in size of the electric field gradient at the nucleus, with the atoms at rest and no spin. η is that tensor's asymmetry, from 0 to 1, and near 1 the sign of C_Q means little. Q is 2.85783 for ²H, −25.58 for ¹⁷O, 772 for ¹¹⁵In, 107 for ⁷¹Ga and 122 for ⁶⁷Zn, in mb (Pyykkö, Mol. Phys. 116, 1328, 2018), the last good to 8%. The cores are frozen, so their polarisation is left out. The atoms described are any H, any hydroxyl's O, the nearest metal to any H on metal and, where electrons are trapped, the nearby metal or pair of metals whose spheres gain most s electrons in r²SCAN. Beside an H, those must also match the metals that hold the electrons in our DFT code. If that leaves no O or no metal, the most changed one is added, which is that within 4 Å whose 1s level the defect moves most, up or down. In, Ga and Zn count as bonded to O within 2.65, 2.35 and 2.5 Å, and to H within 2.45, 2.2 and 2.25, and H to O within 1.3.", "film's_making": "The film is modelled by 8 cubic, periodic and stoichiometric cells of 168 atoms, with no surface and no hydrogen of their own. A learned potential cooled each from a melt, at 270 K/ps from 1,900 to 700 K, at no pressure. r²SCAN relaxed the cells to zero pressure, though a cube keeps a shear stress of about 1 GPa, and aged them: it put a vacancy (neutral, and +2) or a proton at each O, or a hydride beside each metal atom, relaxed, undid that and relaxed again, and kept any form that was over 0.04 eV lower with no O–O or metal–metal bond. A wider search can still find lower ones. A sputtered or ALD film isn't made so, and its structure may differ.", "known_errors": "Against PySCF's r²SCAN with all electrons in 11 small molecules, the gradients at In, Ga and Zn were on average 10 to 12% too small with the usual potentials, and 2 to 4% with semicore ones, which free the next s and p shells. With either they were about 4% too small at O, and 3% too large at H. In four cells of amorphous InGaZnO₄, semicore potentials raised In's by 10%, Ga's by 9% and Zn's by 4%. No value here is corrected for that. In five defects' cells with the usual potentials, a cutoff of 600 eV or four k-points moved an element's in r²SCAN by under 1% on average. No larger cell was tried, and no second code has repeated a film.", "lab_check": "Against seven measured couplings of Zn, Ga and O in crystalline oxides and hydroxides, r²SCAN's median miss was 20%, which misses our bar of 15%, LAK's 20% and HSE06's 18%. r²SCAN's were 20 to 26% too small at three Ga, 43% at the one Zn, and up to 17% too large at three O. With semicore potentials, which we tried afterwards, its median miss was 18%. We found none at In or H, or in a film.", "series": "Quadrupole couplings: added H atoms in amorphous InGaZnO₄ (cooled at 270 K/ps)", "cell": {"name": "cell 6, site 80", "atoms_with_no_defect": "In24 Ga24 Zn24 O96", "side_Å": 12.91, "film's_density_g/cm³": 5.75}, "charge": "+1", "hydrogen_is": "a hydroxyl", "atoms_within_4_Å_of_the_defect_or_described_below,_by_their_numbers_in_this_cell,_xyz_in_Å": "H 168: 0.00 0.00 0.00; O 80: -0.87 0.37 -0.22; Zn 48: -2.20 -0.98 0.54; O 77: -0.17 -0.69 2.52; O 157: 0.48 2.14 1.44; O 124: 1.78 -1.76 -1.05; In 11: -0.99 2.57 -0.02; O 160: 2.30 1.39 -0.80; In 5: -1.61 0.15 -2.34; Ga 42: -0.18 1.11 2.81; O 108: -1.44 -2.68 0.14; In 18: 3.05 -0.57 0.05; Ga 31: 2.26 2.18 0.94; O 87: 0.03 1.31 -3.04; Ga 45: 1.24 2.28 -2.08; O 141: -0.84 -1.75 -2.81; Zn 52: 1.14 -1.50 -2.93; O 88: -3.27 -0.64 -1.15; O 120: -2.32 2.10 -1.68; O 72: 3.21 0.81 1.64; O 156: 0.48 3.59 -1.12; In 2: -0.40 -3.48 1.71", "nuclei": [{"nucleus": "²H of atom 168", "is": "a hydroxyl's H", "neighbours_(and_how_many_O_each_metal_has)": "nearest O at 0.966 and 2.62 Å; its O has Zn at 2.05 Å (4 O), In at 2.22 Å (5 O), In at 2.25 Å (6 O)", "C_Q_MHz": {"r²SCAN": 0.301, "LAK": 0.302, "HSE06": 0.303}, "η": {"r²SCAN": 0.02, "LAK": 0.02, "HSE06": 0.02}}, {"nucleus": "¹⁷O of atom 80", "is": "a hydroxyl's O", "neighbours_(and_how_many_O_each_metal_has)": "Zn at 2.05 Å (4 O), In at 2.22 Å (5 O), In at 2.25 Å (6 O); H at 0.966 Å", "from_the_defect_Å": 0.97, "in_the_perfect_film": "Zn at 1.93 Å (4 O), In at 2.06 Å (5 O), In at 2.13 Å (6 O)", "moved_from_there_Å": 0.1, "in_the_perfect_film_in_r²SCAN": {"C_Q_MHz": 3.71, "η": 0.48}, "C_Q_MHz": {"r²SCAN": -6.4, "LAK": -6.69, "HSE06": -6.39}, "η": {"r²SCAN": 0.26, "LAK": 0.21, "HSE06": 0.26}}, {"nucleus": "¹¹⁵In of atom 11", "is": "the most changed metal within 4 Å", "neighbours": "O at 2.00, 2.10, 2.12, 2.18 and 2.22 Å; nearest metal Ga at 3.06 Å", "from_the_defect_Å": 2.76, "in_the_perfect_film": "O at 2.02, 2.06, 2.13, 2.17 and 2.23 Å; nearest metal Ga at 3.05 Å", "moved_from_there_Å": 0.09, "in_the_perfect_film_in_r²SCAN": {"C_Q_MHz": -283, "η": 0.44}, "C_Q_MHz": {"r²SCAN": -197, "LAK": -193, "HSE06": -207}, "η": {"r²SCAN": 0.82, "LAK": 0.83, "HSE06": 0.81}}], "other_atoms_within_4_Å": {"columns": "the atom (and its neighbours), its distance from the defect in Å, C_Q in MHz in the perfect film in r²SCAN, the same here in r²SCAN, LAK and HSE06, and η here in r²SCAN", "rows": ["Zn 48 (4 O) 2.47 23.6 -20.4 -20.6 -21.2 0.98", "O 77 (Ga2) 2.62 4.62 4.79 4.50 5.00 0.86", "O 157 (InGa2) 2.62 4.79 5.24 4.85 5.46 0.47", "O 124 (InGaZn) 2.72 5.24 4.82 4.46 5.04 0.32", "O 160 (In2Ga2) 2.81 3.53 3.33 3.05 3.54 0.56", "In 5 (6 O) 2.84 -106 -120 119 127 0.99", "Ga 42 (4 O) 3.02 -19.2 -14.1 -14.1 -14.9 0.56", "O 108 (In2Zn) 3.05 5.64 5.69 5.27 5.96 0.77", "In 18 (5 O) 3.11 214 173 170 183 0.65", "Ga 31 (4 O) 3.28 18.4 18.9 18.9 19.6 0.86", "O 87 (In2Ga) 3.30 4.77 4.96 4.61 5.18 0.43", "Ga 45 (4 O) 3.33 21.0 18.3 18.2 19.2 0.71", "O 141 (In2Zn2) 3.41 -2.62 2.78 2.60 2.94 0.85", "Zn 52 (5 O) 3.48 33.4 32.4 33.3 32.6 0.34", "O 88 (In2Zn2) 3.53 3.43 3.03 2.83 3.23 0.82", "O 120 (In2GaZn) 3.55 2.99 3.33 3.22 3.41 0.39", "O 72 (In2Ga) 3.69 5.46 5.45 5.00 5.72 0.22", "O 156 (InGaZn) 3.79 4.36 4.42 4.15 4.54 0.03", "In 2 (5 O) 3.90 -238 -217 -215 -231 0.31"]}, "run_times": ["r²SCAN ground state, with core levels and field gradients, in VASP, 2 runs (168 to 169 atoms): 521 to 670 s each on 16 vCPUs (AMD EPYC, Intel Xeon).", "LAK ground state, with core levels and field gradients, in VASP (169 atoms): 1,216 s on 16 vCPUs (AMD EPYC).", "HSE06 ground state, with core levels and field gradients, in VASP (169 atoms): 2,961 s on 16 vCPUs (Intel Xeon)."]}